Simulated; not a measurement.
{"formula": "Co2Si", "space_group": "Pnma", "property": "relaxed structure and ground state", "method": {"name": "BEEF-vdW", "program": "VASP 6.6.1", "in_general": "The crystal is relaxed with density functional theory in VASP, a plane-wave PAW code, using BEEF-vdW, a nonlocal van der Waals functional that was trained on molecules, solids and surfaces, with spin. DFT starts from a learned potential's guess (PET-MAD or PET-OMat) where that lies near the starting structure, and from the starting structure too where the guess goes far. A few collinear magnetic orders are tried wherever a moment survives, and the relaxation keeps the starting symmetry unless such an order lowers it. All this is at 0 K, for perfectly ordered crystals, without zero-point energy, spin–orbit coupling or a Hubbard U. VASP gives the energies, forces and stresses, and our own optimiser moves the atoms and the cell, with the stress corrected for the finite cutoff."}, "values": {"volume_Å3_per_atom": 10.76, "density_g_per_cm3": 7.51, "formation_energy_eV_per_atom": -0.389, "band_gap_eV": 0.0, "magnetic_order": "ferromagnetic", "net_spin_moment_μB_per_formula_unit": 1.01, "largest_atomic_spin_moment_μB": 0.71}, "structure": {"cell": {"a": 4.912, "b": 3.731, "c": 7.045}, "sites": [["Co", "4c", 0.0347, 0.25, 0.2179], ["Co", "4c", 0.1734, 0.25, 0.5638], ["Si", "4c", 0.2034, 0.25, 0.8944]], "relaxed_in": "BEEF-vdW", "starting_structure": "a measured one from the Crystallography Open Database", "before_relaxation": {"space_group": "Pnma", "cell": {"a": 4.918, "b": 3.738, "c": 7.109}, "sites": [["Co", "4c", 0.038, 0.25, 0.218], ["Co", "4c", 0.174, 0.25, 0.562], ["Si", "4c", 0.202, 0.25, 0.889]]}}, "measured": ["Measured at an unlisted temperature: a = 4.918 Å, b = 3.738 Å and c = 7.109 Å (Wyckoff, Crystal Structures, volume 1, 1963; COD 9009209). The relaxed volume is 1.2% smaller. In the measured cell, the relaxed fractional coordinates put every atom within 0.04 Å of its measured place."], "notes_on_the_results": {"notes": ["Relaxed Co₂Si: space group Pnma, 12 atoms in the primitive cell, 10.76 Å³ per atom, 7.51 g/cm³", "Neighbours: Co1 has 5 Si (2 at 2.34, 1 at 2.42 and 2 at 2.59 Å) and 8 Co at 2.50 to 2.66 Å. Co2 has 5 Si (2 at 2.30, 2 at 2.33 and 1 at 2.62 Å) and 8 Co at 2.53 to 2.68 Å. Si has 10 Co at 2.30 to 2.62 Å. The shortest Si–Si distance is 3.11 Å.", "Formation energy: −0.389 eV per atom, from ferromagnetic hcp Co (space group P6_3/mmc) and Si (space group Fd-3m).", "Magnetism: ferromagnetic, with a net moment of 1.01 μB per formula unit (μ₀M = 0.364 T). The moments within atomic spheres, whose radii are about 0.4 of each atom's shortest bond and so grow with it, are Co1 0.71, Co2 0.43, Si −0.04 μB.", "This is the lowest state found from 18 collinear starts. On the structure relaxed from parallel spins, rougher runs with fewer k-points give the states these energies in meV per Co, by the share of pairs that are opposed: parallel, 0; half of Co1–Co1 at 2.50 Å, none of Co1–Co2 at 2.59 Å and none of Co1–Co1 at 3.61 Å (0.6 μB on only 3/4 of the Co), +6.6; none of Co1–Co1 at 2.50 Å, half of Co1–Co2 at 2.59 Å, none of Co2–Co2 at 3.59 Å and half of Co1–Co1 at 3.61 Å (0.2 to 0.6 μB on Co), +7.9. With each relaxed and with the full k-points, the best other state lies 5.6 meV per Co higher. The list leaves out further states, from +9.6 up.", "Band gap (BEEF-vdW): none, so it is a metal. The density of states at the Fermi level, averaged over about 0.1 eV, is 0.92 per eV per atom. Its spin polarisation is 18%, in favour of the minority spin."]}, "run_times": {"this_calculation": ["VASP, BEEF-vdW single point, 13 runs (12 atoms): from 89 s (180 k-points, light settings) to 6.4 min (336 k-points, spin-polarised) on 16 vCPUs, summing to 55 min.", "VASP, BEEF-vdW single point, 10 runs (24 atoms, spin-polarised): from 5.0 min (90 k-points, light settings) to 16 min (168 k-points) on 32 vCPUs, summing to 1.7 h.", "The learned potential PET-OMat, finite-difference Hessian to precondition DFT's relaxation, 3 runs: from 10 s (12 atoms) to 11 s (24 atoms) on 4 vCPUs (AMD EPYC), summing to 32 s.", "VASP, BEEF-vdW relaxation, 2 runs (12 atoms, spin-polarised, 3 steps): 14 min (144 k-points) and 15 min (336 k-points) on 16 vCPUs (AMD EPYC).", "VASP, BEEF-vdW relaxation (24 atoms, 72 k-points, spin-polarised, 3 steps): 35 min on 32 vCPUs (AMD EPYC).", "VASP, BEEF-vdW single point with band energies (12 atoms, 336 k-points, bands at 170 k-points, spin-polarised): 15 min on 16 vCPUs (AMD EPYC).", "Together these used 100 vCPU-hours."]}}